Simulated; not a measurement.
{"formula": "PtSnO4", "space_group": "I4_1md", "property": "surface energy and band edges", "of": {"face": "(1 0 0)", "termination": "O, with PtSnO2 at 1.26 Å beneath it as cut"}, "method": {"name": "r²SCAN on a slab, with HSE06 for the band edges that are marked so", "program": "dft", "known_error": "In our tests on ten faces, ionisation energies were on average 0.4 eV off in HSE06 and 0.8 in r²SCAN, and up to 1.1 and 1.7 too low (MgO), and seven faces' affinities 0.3 and 0.4 eV off on average, and up to 0.9 and 1.2; the surface energy is untested."}, "notes": ["The band edges given are the crystal's own.", "The surface stress is rough: in our test on one face of a metal, it went from 0.8 to 1.9 N/m with the mesh and the thickness.", "The cut breaks 4.8 Pt–O (2.02 Å) and 4.8 Sn–O (2.03 Å) bonds per nm², for the two new faces together.", "The slab is bare and stoichiometric. A learned potential (PET-OMat) chose its cut and starting positions, from which r²SCAN relaxed it, with its middle held. A reconstruction may have been missed.", "The values leave out spin–orbit coupling.", "The remaining notes are on the crystal's structure and ground state.", "In our tests on compounds of Rh, Ir, Pd, Pt or Au with oxygen or a halogen, the gap in r²SCAN was typically 30 to 50% narrower than HSE06's, which may itself be too wide."], "caution": "Some of these results are doubtful; see the notes after them.", "values": {"surface_energy_J_per_m2": 1.49, "ionisation_energy_eV": 7.05, "electron_affinity_eV": 5.79, "ionisation_energy_hse06_eV": 8.23, "electron_affinity_hse06_eV": 5.61, "work_function_eV": 6.85, "gap_at_face_eV": 0.0, "tensile_surface_stress_averaged_over_directions_N_per_m": 1.5, "outer_atoms_move_out_from_slab_middle_A": {"O": 0.01}}, "structure": {"cell": {"a": 6.564, "c": 6.4}, "sites": [["Pt", "4a", 0, 0, 0], ["Sn", "4a", 0, 0, 0.4945], ["O", "8b", 0, 0.3073, 0.0001], ["O", "8b", 0, 0.309, 0.4929]], "relaxed_in": "r²SCAN", "starting_structure": "a calculated one, made by putting other elements into a structure from the Materials Project or the Crystallography Open Database and relaxing it with the learned potential PET-OMat", "slab": {"atoms": 72, "thickness_A": 19.7, "surface_cell": {"a": 6.4, "b": 6.56, "gamma": 90.0}}}, "ground_state": {"method": "r²SCAN", "program": "dft", "energy_above_hull_meV_per_atom": 18, "magnetic_order": "none"}, "notes_on_the_results": {"notes": ["The face has states of its own at the Fermi level. Moments or a larger reconstruction could open a gap and lower the energy.", "HSE06 was run on a mesh that is coarse for a slab with no gap, so its band edges are less sure."]}, "run_times": {"this_property": ["The learned potential PET-OMat, first guess at the structure, which DFT may not use (12 atoms): 11 s on 4 vCPUs (AMD EPYC).", "The learned potential PET-OMat, screening and relaxations of candidate slabs, 4 runs (at most 128 atoms): from 80 s (1 face) to 6.6 min (13 faces) on 16 vCPUs, summing to 13 min.", "r²SCAN relaxation in a fixed cell, 8 runs (cell with vacuum): from 21 s (48 atoms, 9 k-points, 6 steps) to 6.3 min (72 atoms, 28 k-points, 13 steps) on 16 vCPUs, summing to 14 min.", "r²SCAN single point, 20 runs: from 20 s (60 atoms, 16 k-points, cell with vacuum) to 7.5 min (120 atoms, 50 k-points, cell with vacuum) on 16 vCPUs, summing to 38 min.", "r²SCAN single point, 5 runs: from 9 s (12 atoms, 200 k-points) to 34 s (24 atoms, 48 k-points) on 4 vCPUs, summing to 1.8 min.", "r²SCAN single point with band energies, 3 runs (cell with vacuum): from 84 s (60 atoms, 25 k-points, bands at 38 k-points) to 7.1 min (72 atoms, 60 k-points, bands at 22 k-points) on 16 vCPUs (Intel Xeon), summing to 10 min.", "r²SCAN single point with band energies, 2 runs (12 atoms, bands at 1 k-point): 6 s (4×4×4 k-mesh) and 7 s (5×5×5 k-mesh) on 4 vCPUs (Intel Xeon).", "HSE06 single point with band energies (12 atoms, 5×5×5 k-mesh, bands at 4 k-points): 30 s on 16 vCPUs (Intel Xeon).", "HSE06 single point, 3 runs (cell with vacuum): from 42 s (36 atoms, 9 k-points) to 3.6 min (48 atoms, 16 k-points) on 16 vCPUs (Intel Xeon), summing to 7.6 min.", "Together these used 22 vCPU-hours.", "These runs were for 6 cuts of its faces together."]}}